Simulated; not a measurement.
{"formula": "Sr6ScAl(BO3)6", "space_group": "R-3", "property": "point defect", "of": {"defect": "Sc vacancy"}, "method": {"name": "r²SCAN supercell at one k-point, searched from several starting structures in PBEsol, corrected for its size, and set against HSE06's band edges", "program": "VASP 6.6.1, with our DFT code for the band edges and the permittivity, and pydefect 0.10.1 for the correction"}, "notes": ["Charges from +3 to −3 were calculated, in a supercell of 128 atoms whose images lie 12.0 Å apart. There, at one mean-value k-point, away from Γ, VASP relaxed 48 defect structures with PBEsol, and then, with r²SCAN, the best at each charge that the defect held. A relaxation stops, often at its first step in the second functional, once it is predicted to gain under 4 meV more in the first or 8 meV in the second, and that gain is counted. One that runs out of steps may have up to 50 meV left. The size correction (after Kumagai and Oba) uses a static permittivity of 9.9 to 10.5 by axis.", "Each charge's spin was chosen at a k-point that splits degenerate levels, and in PBEsol unless another came close there, so a higher one may be the true one. Only the nearest neighbours are listed, so longer bonds may be left out.", "The remaining notes are on the crystal's structure and ground state.", "The gap in r²SCAN is typically 20 to 30% too narrow, by our tests."], "caution": "Some of these results are doubtful; see the notes after them.", "values": {"stable_charges": null, "transition_levels": null, "formation_energy_with_fermi_level_at_valence_band_top_eV": null, "formation_energy_with_fermi_level_in_mid_gap_eV": null}, "structure": {"cell": {"a": 12.04, "c": 9.002}, "sites": [["Sr", "18f", 0.0401, 0.4727, 0.305], ["Sc", "3a", 0, 0, 0], ["Al", "3b", 0, 0, 0.5], ["B", "18f", 0.056, 0.1864, 0.2388], ["O", "18f", 0.0108, 0.2643, 0.1914], ["O", "18f", 0.0279, 0.8754, 0.1428], ["O", "18f", 0.0439, 0.1501, 0.3862]], "relaxed_in": "r²SCAN", "starting_structure": "a calculated one from the Materials Cloud three-dimensional crystals database, as copied in the data set Massive Atomic Diversity"}, "ground_state": {"method": "r²SCAN", "program": "our DFT code", "energy_above_hull_meV_per_atom": 0, "magnetic_order": "none"}, "notes_on_the_results": {"notes": ["The band edges are HSE06's, by our DFT code, 6.9 eV apart. Aligned by the mean electrostatic potential, HSE06's valence-band top lies 0.85 eV below r²SCAN's, and its conduction-band bottom 0.62 eV above r²SCAN's, whose gap is 5.41 eV with the supercell's settings. Unless it is said below, a deep level stays put while those edges move, so its depth changes by that edge's shift.", "The defect's levels aren't settled, since at a charge of +3, +2, −1 and −2 a run didn't finish or didn't settle.", "The study goes on without counting those runs of the defect, so none of the numbers below is settled. That leaves no calculated state at a charge of +3 and −1, though one there may be stable. It may lie far lower, so any formation energy below may be far too high, and any charge beyond those that were calculated is a guess. As the Fermi level rises through the gap, the defect's charge goes from +2 to +1, then −2, then −3. (+2/+1) lies 0.76 eV above the valence-band top and 6.14 eV below the conduction-band bottom. (+1/−2) isn't settled: at a charge of −1, a state that holds its hole may be missing. The charge of +1 may not be stable at all, since the state at a charge of −1 may lie lower. (−2/−3) lies 2.54 eV above the valence-band top and 4.35 eV below the conduction-band bottom: its hole traps itself on a single O (one with 1 B and 2 Sr neighbours). That comes from the closed shell's own orbital, counted from the band edge, which avoids the self-interaction that spreads such a carrier. This level moves with that edge, so HSE06's shift is no part of its depth.", "At a charge of −3, its 6 nearest O (at first 2.13 Å away) move about 0.35 Å outwards. At a charge of +1, with two unpaired electrons and 86% of the atoms' spin on two O, one O atom nearby moves 2.3 Å, into the empty site, and then has 1 O at 1.25 Å. At a charge of +2, with one unpaired electron and 71% of the atoms' spin on two O, one O atom nearby moves 2.5 Å, into the empty site, and then has 1 O at 1.25 Å. At a charge of −2 the defect has the trapped hole. 72% of its orbital is on one O, with 22% in all on two more O nearby. The first O's bond to B, of 1.35 Å, lengthens by 0.03 Å, and its 2 bonds to Sr, of 2.36 to 2.40 Å, lengthen by between 0.19 and 0.29 Å. The O moves 0.30 Å relative to those neighbours.", "Formation energy, not settled: 0.67 eV with the Fermi level in mid-gap (2.64 eV at the valence-band top and −9.67 eV at the conduction-band bottom), under the conditions of growth that favour the defect most, with a chemical potential, counted from the element at 0 K, of −8.88 eV for Sc, in equilibrium with O₂ gas at 1000 K and 1 bar, solid SrAl₁₂O₁₉ from the Materials Project, solid Sr₃(BO₃)₂ from the Materials Project and solid SrAlB₃O₇ (structure by analogy). Under the conditions that favour it least, it costs 6.17 eV more. Where the energy is below zero, the defect would form until it had moved the Fermi level.", "At a charge of −2 the defect can capture an electron from the conduction-band bottom, which frees 4.35 eV. Its luminescence isn't settled, since its levels aren't, so these numbers are only for information. The atoms then move, by 2.7 amu^½ Å in mass-weighted distance, and give 1.33 eV to phonons, so the emission peaks at 3.02 eV. Of that relaxation, 0.39 eV is the correction for the cell's size, mostly for the ions' polarisation beyond it. The motion and its forces are only those within the cell. By the forces that set off that motion, the phonons' mean energy is 84 meV, and so the Huang–Rhys factor is 16. That makes the band 0.79 eV wide at half its height in the cold, and 0.82 eV at 300 K. The two states' parabolas cross 1.7 eV up, which is the classical barrier to capture without light. Any error in HSE06's gap passes into these energies.", "At a charge of +2, 0, −1 and −2 at least one starting structure didn't settle, or rearranged the whole cell, and is left out. At a charge of −1 or above, the vacancy's holes can bond the anions around it in many ways. So further starting structures brought those anions together, or moved one towards the empty site. The most promising new structures, if any, were also relaxed in r²SCAN, and count where it finds them clearly lower. A still lower one isn't ruled out.", "These further numbers aren't settled. By r²SCAN's own states, at +2, +1, 0 and −3, without the trapped one, (0/−3) lies 1.94 eV above the valence-band top."], "on_the_method": {"known_error": "This sort of defect wasn't checked systematically, but donors' levels deeper than 0.1 eV were 0.4 eV from measured ones on average, and anion vacancies' 0.6 eV; formation energies were 0.5 eV off for Schottky and Frenkel pairs, nearly all in halides, and a like calculation of neutral oxygen vacancies was 0.8 eV off."}}, "run_times": {"this_property": ["Our DFT code, r²SCAN single point (32 atoms, 3×3×3 k-mesh): 7 s on 4 vCPUs (Intel Xeon 6975P-C).", "Our DFT code, HSE06 single point with band energies (32 atoms, 3×3×3 k-mesh, bands at 4 k-points): 2.0 min on 16 vCPUs (AMD EPYC).", "Our DFT code, r²SCAN single point with band energies (32 atoms, 4×4×4 k-mesh, bands at 4 k-points): 4 s on 16 vCPUs (AMD EPYC).", "Our DFT code, r²SCAN DFPT Γ-point phonons, permittivity and Born charges with their ground state (32 atoms, 3×3×3 k-mesh, further k-points of its own for the field's response): 55 s on 16 vCPUs (AMD EPYC).", "pydefect, finite-size charge corrections, 54 runs: 2 to 5 s each on 4 vCPUs, summing to 2.3 min.", "Its runs, timed or not, include those on the perfect crystal, and any on an element, but not those behind its hull of competing phases."]}}